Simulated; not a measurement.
{"material": "amorphous B₀.₉Al₀.₁O₁.₅ on monolayer MoS₂", "family": "amorphous insulators on monolayer channels", "design": {"channel": "MoS2", "host": "B", "guest": "Al", "share": 0.1, "nitrogen": 0}, "what": "one cell of amorphous B₀.₉Al₀.₁O₁.₅", "formula": "Al5B47O78", "method": "Quenched from the melt with the learned potential PET-MAD, which also gave the vibrations, and relaxed with its cell in r²SCAN (our DFT code). The gap with vibrations is from one snapshot, so its difference from the gap at rest is noisy. A gap is at Γ. It passes over one filled level for every 20 anions, and up to as many empty ones that are spread over fewer than ten atoms. The optical permittivity is from r²SCAN in VASP.", "check_against_measurements": {"summary": "This method failed its check, against 20 barriers for holes by photoemission on MoS₂ and WS₂ of one or more layers. A change of insulator was 1.31 eV off (root mean square), where 0.5 was allowed and predicting no change gives 1.28. The values were 1.0 eV off, and the worst, one each of TiO₂ and ZnO, 2.5 eV. Three changes of channel on silica were 0.95 eV off, against 0.57. Six conduction edges by internal photoemission were from 0.4 eV too low to 1.4 eV too high. These figures are from before hydrogen was tethered to the anions in the melt. The channel's gap, which the barrier for electrons subtracts, is unchecked, as are the density, the permittivity and the bonds.", "properties": {}}, "caveats": ["By our own rule, a cell is partly crystallised if its cations' strongest Bragg peak is over half a perfect crystal's. Glassy ones have 0.15 to 0.4 of it, and some lie between.", "The hybrid's gaps of these glasses can miss those of real films by about 2 eV either way. Silica's is 9.9 eV against a measured 8.9 (Afanas'ev and Stesmans, 2000)."], "quench_ps": 13.8, "partly_crystallised": false, "density_g_cm3": 1.678, "optical_permittivity_zz": 1.983, "gap_ev": {"r2scan": 5.966, "hse06": 7.068, "dielectric_dependent_pbe0": 10.371, "dielectric_dependent_pbe0_with_vibrations": 9.968}, "cations": {"Al": {"anions_around": 4.0, "median_bond_angstrom": 1.735}, "B": {"anions_around": 3.0, "median_bond_angstrom": 1.365}}, "largest_force_left_ev_angstrom": 0.031, "structure_from_learned_potential": {"lattice_angstrom": [[12.15, 0.0, 0.0], [0.0, 12.15, 0.0], [0.0, 0.0, 12.15]], "sites_fractional": [["O", 0.8717, 0.0495, 0.7136], ["O", 0.2266, 0.3971, 0.4941], ["O", 0.3693, 0.9748, 0.8875], ["O", 0.8869, 0.7563, 0.7193], ["B", 0.7123, 0.5035, 0.0612], ["O", 0.5301, 0.3896, 0.7252], ["O", 0.1722, 0.5215, 0.2434], ["O", 0.144, 0.0172, 0.9917], ["O", 0.6815, 0.7836, 0.0426], ["Al", 0.9495, 0.4038, 0.5644], ["B", 0.0753, 0.5228, 0.1854], ["B", 0.1423, 0.3431, 0.4372], ["B", 0.7372, 0.2134, 0.8292], ["B", 0.9683, 0.8101, 0.6698], ["B", 0.9542, 0.6405, 0.5518], ["B", 0.4775, 0.5803, 0.8966], ["O", 0.9649, 0.3393, 0.69], ["O", 0.8386, 0.2862, 0.2573], ["B", 0.3213, 0.4486, 0.4748], ["B", 0.9576, 0.9919, 0.7522], ["O", 0.0111, 0.8004, 0.0767], ["O", 0.7002, 0.9792, 0.6459], ["O", 0.705, 0.3348, 0.6528], ["O", 0.6357, 0.1885, 0.0759], ["B", 0.0653, 0.8005, 0.4879], ["B", 0.77, 0.7812, 0.107], ["O", 0.9648, 0.078, 0.4326], ["O", 0.7905, 0.1333, 0.37], ["O", 0.9858, 0.9936, 0.1059], ["O", 0.1755, 0.2735, 0.3528], ["O", 0.1404, 0.2811, 0.7602], ["Al", 0.4002, 0.3916, 0.6722], ["O", 0.8718, 0.6779, 0.4877], ["O", 0.2507, 0.6969, 0.2793], ["B", 0.2148, 0.2432, 0.6858], ["B", 0.2657, 0.2827, 0.2884], ["O", 0.3177, 0.0143, 0.2127], ["B", 0.8106, 0.5933, 0.2143], ["O", 0.5207, 0.5632, 0.4699], ["O", 0.6655, 0.3009, 0.8355], ["Al", 0.2662, 0.9138, 0.9574], ["B", 0.9013, 0.2863, 0.9306], ["O", 0.0058, 0.0134, 0.8513], ["O", 0.445, 0.3935, 0.1353], ["O", 0.4528, 0.5079, 0.9794], ["O", 0.7924, 0.1108, 0.1792], ["B", 0.9448, 0.8897, 0.0998], ["O", 0.7556, 0.6721, 0.8209], ["B", 0.3794, 0.4372, 0.2132], ["O", 0.5067, 0.0947, 0.9482], ["O", 0.6153, 0.4585, 0.0849], ["O", 0.3933, 0.6271, 0.8404], ["B", 0.0897, 0.0329, 0.0921], ["O", 0.6666, 0.8434, 0.5152], ["B", 0.4769, 0.9894, 0.9043], ["O", 0.0175, 0.8938, 0.4574], ["O", 0.2999, 0.8648, 0.0856], ["B", 0.0315, 0.3097, 0.7721], ["O", 0.6991, 0.1222, 0.7713], ["O", 0.843, 0.579, 0.3201], ["B", 0.4201, 0.6153, 0.4715], ["B", 0.2621, 0.59, 0.2468], ["O", 0.0488, 0.6158, 0.1223], ["O", 0.0218, 0.7455, 0.585], ["O", 0.3316, 0.069, 0.5212], ["O", 0.0105, 0.4361, 0.189], ["O", 0.7457, 0.5563, 0.971], ["B", 0.7201, 0.1145, 0.0999], ["B", 0.2222, 0.0909, 0.5382], ["O", 0.3266, 0.5572, 0.4462], ["O", 0.7103, 0.7029, 0.383], ["B", 0.6516, 0.7934, 0.4154], ["B", 0.1535, 0.7327, 0.3223], ["O", 0.6899, 0.0309, 0.0176], ["O", 0.0657, 0.7581, 0.2578], ["O", 0.1401, 0.0885, 0.1729], ["B", 0.7239, 0.9344, 0.5462], ["B", 0.8082, 0.7683, 0.8022], ["O", 0.8344, 0.2079, 0.8803], ["B", 0.5264, 0.4526, 0.4898], ["B", 0.5976, 0.1095, 0.0037], ["B", 0.8074, 0.6518, 0.4], ["O", 0.8149, 0.407, 0.512], ["O", 0.5821, 0.6101, 0.869], ["O", 0.5774, 0.8281, 0.3399], ["O", 0.362, 0.5495, 0.2157], ["B", 0.8094, 0.1829, 0.2701], ["O", 0.8057, 0.975, 0.4811], ["O", 0.0384, 0.352, 0.4655], ["O", 0.7916, 0.4976, 0.1506], ["B", 0.5051, 0.455, 0.0618], ["B", 0.3706, 0.9648, 0.5005], ["O", 0.9869, 0.5452, 0.585], ["B", 0.364, 0.6237, 0.7307], ["B", 0.0443, 0.723, 0.1509], ["O", 0.3188, 0.28, 0.6866], ["O", 0.9975, 0.3134, 0.8814], ["O", 0.1438, 0.7435, 0.4346], ["B", 0.6286, 0.3418, 0.7359], ["O", 0.3406, 0.8846, 0.5747], ["B", 0.3441, 0.91, 0.177], ["O", 0.4231, 0.3994, 0.5145], ["O", 0.7884, 0.8644, 0.8537], ["O", 0.157, 0.8782, 0.8674], ["O", 0.0057, 0.9119, 0.6854], ["O", 0.3425, 0.724, 0.681], ["O", 0.4235, 0.8571, 0.2363], ["O", 0.4153, 0.7236, 0.4966], ["O", 0.802, 0.6936, 0.1697], ["B", 0.0447, 0.0043, 0.4567], ["Al", 0.8882, 0.3745, 0.1591], ["Al", 0.6818, 0.893, 0.9481], ["O", 0.8712, 0.3244, 0.0297], ["B", 0.4767, 0.8778, 0.3332], ["O", 0.3334, 0.3743, 0.2952], ["O", 0.1794, 0.1622, 0.612], ["O", 0.6198, 0.3966, 0.4883], ["O", 0.1515, 0.0295, 0.4734], ["O", 0.2934, 0.202, 0.2168], ["O", 0.8346, 0.8759, 0.1111], ["O", 0.5549, 0.913, 0.8901], ["O", 0.438, 0.9465, 0.4133], ["B", 0.6908, 0.6136, 0.8898], ["B", 0.0956, 0.9643, 0.8957], ["O", 0.3539, 0.5273, 0.6777], ["B", 0.365, 0.7752, 0.5845], ["B", 0.2497, 0.1008, 0.1998], ["B", 0.8526, 0.0623, 0.429], ["B", 0.7161, 0.3809, 0.5501], ["B", 0.7588, 0.0497, 0.7114]]}, "structure_after_r2scan": {"lattice_angstrom": [[12.262, 0.253, 0.141], [0.253, 12.402, -0.415], [0.141, -0.415, 12.325]], "sites_fractional": [["O", 0.9025, 0.031, 0.7861], ["O", 0.2232, 0.4086, 0.476], ["O", 0.374, 0.981, 0.9144], ["O", 0.8585, 0.7314, 0.7187], ["B", 0.7101, 0.5275, 0.0445], ["O", 0.5165, 0.3643, 0.7096], ["O", 0.1694, 0.5129, 0.2148], ["O", 0.1652, 0.9669, 0.0266], ["O", 0.6906, 0.8252, 0.067], ["Al", 0.9421, 0.4, 0.5352], ["B", 0.0728, 0.5241, 0.162], ["B", 0.1505, 0.3413, 0.4216], ["B", 0.7528, 0.2217, 0.7951], ["B", 0.9419, 0.7841, 0.6786], ["B", 0.9118, 0.6363, 0.5331], ["B", 0.4656, 0.5577, 0.8979], ["O", 0.9586, 0.3596, 0.6649], ["O", 0.8307, 0.3145, 0.2211], ["B", 0.3219, 0.4486, 0.4674], ["B", 0.9695, 0.9454, 0.8036], ["O", 0.016, 0.8022, 0.0847], ["O", 0.8239, 0.9791, 0.6185], ["O", 0.7045, 0.3569, 0.6493], ["O", 0.641, 0.2083, 0.0615], ["B", 0.0324, 0.7935, 0.4906], ["B", 0.7797, 0.8134, 0.125], ["O", 0.9754, 0.0783, 0.445], ["O", 0.8575, 0.1715, 0.3354], ["O", 0.0158, 0.9866, 0.1547], ["O", 0.1959, 0.2662, 0.3425], ["O", 0.1312, 0.3244, 0.7455], ["Al", 0.3909, 0.3802, 0.6577], ["O", 0.8189, 0.6765, 0.4917], ["O", 0.2334, 0.6811, 0.2873], ["B", 0.1981, 0.2585, 0.6788], ["B", 0.2859, 0.2728, 0.2783], ["O", 0.3715, 0.0015, 0.1886], ["B", 0.7934, 0.6218, 0.2084], ["O", 0.526, 0.5413, 0.4795], ["O", 0.657, 0.2832, 0.8095], ["Al", 0.2978, 0.8886, 0.9732], ["B", 0.8892, 0.3317, 0.9018], ["O", 0.02, 0.9466, 0.9015], ["O", 0.47, 0.3973, 0.1384], ["O", 0.4476, 0.5029, 0.9889], ["O", 0.8008, 0.1325, 0.1569], ["B", 0.9605, 0.896, 0.1263], ["O", 0.701, 0.6911, 0.8113], ["B", 0.3871, 0.4337, 0.2071], ["O", 0.5116, 0.1054, 0.9462], ["O", 0.6251, 0.4667, 0.0624], ["O", 0.3777, 0.5967, 0.847], ["B", 0.1211, 0.0061, 0.1275], ["O", 0.7097, 0.8827, 0.5053], ["B", 0.4809, 0.997, 0.9181], ["O", 0.9887, 0.8904, 0.4705], ["O", 0.35, 0.8334, 0.087], ["B", 0.0207, 0.3501, 0.7511], ["O", 0.7496, 0.1298, 0.7248], ["O", 0.7973, 0.5985, 0.3139], ["B", 0.4287, 0.6014, 0.4827], ["B", 0.2531, 0.5797, 0.2385], ["O", 0.0528, 0.6173, 0.106], ["O", 0.9794, 0.7362, 0.5742], ["O", 0.3033, 0.044, 0.5674], ["O", 0.0006, 0.4481, 0.1643], ["O", 0.7299, 0.592, 0.9637], ["B", 0.7261, 0.1361, 0.0833], ["B", 0.1959, 0.0753, 0.5765], ["O", 0.336, 0.5536, 0.4468], ["O", 0.6704, 0.7333, 0.3857], ["B", 0.6408, 0.8337, 0.4341], ["B", 0.1341, 0.7215, 0.3255], ["O", 0.6983, 0.0488, 0.0039], ["O", 0.0509, 0.7465, 0.2592], ["O", 0.1837, 0.0628, 0.1965], ["B", 0.7718, 0.9694, 0.5211], ["B", 0.7827, 0.7616, 0.8018], ["O", 0.8446, 0.2431, 0.8475], ["B", 0.5244, 0.4318, 0.4866], ["B", 0.6035, 0.1256, 0.9941], ["B", 0.7617, 0.6695, 0.3988], ["O", 0.8086, 0.3813, 0.4909], ["O", 0.568, 0.574, 0.8572], ["O", 0.544, 0.883, 0.4151], ["O", 0.3573, 0.5422, 0.2148], ["B", 0.8294, 0.2109, 0.2401], ["O", 0.7856, 0.0382, 0.4404], ["O", 0.0453, 0.3459, 0.4466], ["O", 0.7856, 0.532, 0.1333], ["B", 0.5146, 0.4568, 0.0602], ["B", 0.3371, 0.94, 0.5325], ["O", 0.9563, 0.5431, 0.544], ["B", 0.3614, 0.6058, 0.7371], ["B", 0.0422, 0.7196, 0.1482], ["O", 0.3037, 0.279, 0.6649], ["O", 0.9789, 0.3724, 0.8567], ["O", 0.1144, 0.7374, 0.4359], ["B", 0.6212, 0.3353, 0.7206], ["O", 0.3463, 0.8666, 0.6097], ["B", 0.3836, 0.8889, 0.1768], ["O", 0.4178, 0.3885, 0.5024], ["O", 0.7871, 0.8557, 0.8612], ["O", 0.1935, 0.8375, 0.8896], ["O", 0.997, 0.8653, 0.7228], ["O", 0.3535, 0.7091, 0.7024], ["O", 0.438, 0.841, 0.2581], ["O", 0.4255, 0.7069, 0.5192], ["O", 0.8051, 0.7223, 0.1785], ["B", 0.0297, 0.9933, 0.484], ["Al", 0.875, 0.4035, 0.1323], ["Al", 0.6866, 0.9048, 0.9568], ["O", 0.8475, 0.3688, 0.9998], ["B", 0.446, 0.8769, 0.3646], ["O", 0.3384, 0.3691, 0.278], ["O", 0.1534, 0.1674, 0.6275], ["O", 0.6135, 0.3675, 0.4833], ["O", 0.1261, 0.9986, 0.5339], ["O", 0.328, 0.185, 0.2165], ["O", 0.8506, 0.8978, 0.1373], ["O", 0.5592, 0.9179, 0.904], ["O", 0.3552, 0.9148, 0.4233], ["B", 0.6646, 0.6183, 0.8783], ["B", 0.1185, 0.9089, 0.9324], ["O", 0.3506, 0.5168, 0.6712], ["B", 0.3736, 0.7586, 0.6094], ["B", 0.2939, 0.0822, 0.1999], ["B", 0.8722, 0.0948, 0.4059], ["B", 0.7128, 0.3706, 0.5397], ["B", 0.8262, 0.0479, 0.7089]]}, "run_times": ["r²SCAN and HSE06 on the channel in our DFT code, 2 runs (3 to 12 atoms): 8 to 30 s each on 16 vCPUs (AMD EPYC, Intel Xeon).", "melt, quench and vibrations of the glass with PET-MAD, 6 runs (130 atoms): 1,109 to 1,446 s each on 4 vCPUs (Intel Xeon).", "r²SCAN relaxation of the glass in our DFT code, 6 runs (130 atoms): 233 to 2,054 s each on 16 vCPUs (AMD EPYC, Intel Xeon).", "levels of the glass in our DFT code, once with HSE06 and twice with dielectric-dependent PBE0, 6 runs (130 atoms): 219 to 491 s each on 16 vCPUs (AMD EPYC, Intel Xeon).", "melt and quench of the film with PET-MAD, 16 runs (157 atoms): 1,131 to 3,409 s each on 4 vCPUs (AMD EPYC, Intel Xeon).", "relaxation of the sheet on the film with PET-MAD and D3, 16 runs (193 atoms): 556 to 1,298 s each on 4 vCPUs (AMD EPYC).", "r²SCAN+rVV10 relaxation of the stack in our DFT code, 16 runs (193 atoms): 62 to 158 s each on 16 vCPUs (AMD EPYC, Intel Xeon)."]}